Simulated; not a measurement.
{"formula": "C10H2F4O2S", "space_group": "P-1", "property": "electric field gradients and quadrupole couplings", "method": {"name": "r²SCAN+rVV10", "program": "dft", "known_error": "In our tests on 74 crystals, 83 quadrupole couplings of various elements lay typically 10% from the measured ones, and within 25% four times in five, though small ones can be far off."}, "notes": ["The gradients are for atoms at rest. Vzz is the tensor's principal value of largest size. A coupling is the size of eQVzz/h, for the isotope's tabulated quadrupole moment Q (Stone, IAEA, INDC(NDS)-0833, 2021). A site's number counts its element's sites in the structure's order.", "Our tests had no ²H. Where water or a CH₃, NH₃ or NH₄ group turns, a measured coupling is an average, and can be far smaller.", "The remaining notes are on the crystal's structure and ground state.", "In a crystal of molecules, the gap in r²SCAN+rVV10 was typically 35 to 45% narrower than by G₀W₀ in our tests."], "caution": "Some of these results are doubtful; see the notes after them.", "values": {"sites": {"C1": {"Vzz_1e21_V_per_m2": 4.21, "asymmetry": 0.37}, "C2": {"Vzz_1e21_V_per_m2": 2.83, "asymmetry": 0.55}, "C3": {"Vzz_1e21_V_per_m2": 3.25, "asymmetry": 0.65}, "C4": {"Vzz_1e21_V_per_m2": 2.92, "asymmetry": 0.49}, "C5": {"Vzz_1e21_V_per_m2": 3.19, "asymmetry": 0.68}, "C6": {"Vzz_1e21_V_per_m2": 4.17, "asymmetry": 0.37}, "C7": {"Vzz_1e21_V_per_m2": -1.64, "asymmetry": 0.8}, "C8": {"Vzz_1e21_V_per_m2": -1.65, "asymmetry": 0.81}, "C9": {"Vzz_1e21_V_per_m2": 4.42, "asymmetry": 0.32}, "C10": {"Vzz_1e21_V_per_m2": 4.34, "asymmetry": 0.34}, "H1": {"Vzz_1e21_V_per_m2": 2.96, "asymmetry": 0.09, "isotope": "2H", "quadrupole_coupling_size_MHz": 0.204, "highest_NQR_line_MHz": 0.158}, "H2": {"Vzz_1e21_V_per_m2": 2.95, "asymmetry": 0.09, "isotope": "2H", "quadrupole_coupling_size_MHz": 0.204, "highest_NQR_line_MHz": 0.158}, "O1": {"Vzz_1e21_V_per_m2": 17.4, "asymmetry": 0.78, "Vzz_axis": "at 31° to its shortest bond (to C)", "isotope": "17O", "quadrupole_coupling_size_MHz": 10.8, "highest_NQR_line_MHz": 2.96}, "O2": {"Vzz_1e21_V_per_m2": 17.4, "asymmetry": 0.76, "Vzz_axis": "at 30° to its shortest bond (to C)", "isotope": "17O", "quadrupole_coupling_size_MHz": 10.8, "highest_NQR_line_MHz": 2.97}, "S": {"Vzz_1e21_V_per_m2": 17.3, "asymmetry": 0.69, "isotope": "33S", "quadrupole_coupling_size_MHz": 29.0, "highest_NQR_line_MHz": 15.6}, "F1": {"Vzz_1e21_V_per_m2": 29.2, "asymmetry": 0.12}, "F2": {"Vzz_1e21_V_per_m2": 29.3, "asymmetry": 0.12}, "F3": {"Vzz_1e21_V_per_m2": 29.0, "asymmetry": 0.12}, "F4": {"Vzz_1e21_V_per_m2": 29.0, "asymmetry": 0.13}}}, "structure": {"cell": {"a": 5.594, "b": 8.074, "c": 10.573, "alpha": 106.84, "beta": 99.61, "gamma": 103.73}, "sites": [["C", "2i", 0.0993, 0.3851, 0.0763], ["C", "2i", 0.1176, 0.5929, 0.2969], ["C", "2i", 0.1173, 0.3059, 0.5042], ["C", "2i", 0.1267, 0.5093, 0.7104], ["C", "2i", 0.132, 0.7956, 0.504], ["C", "2i", 0.1433, 0.7165, 0.9311], ["C", "2i", 0.2097, 0.2305, 0.3978], ["C", "2i", 0.2304, 0.9477, 0.6173], ["C", "2i", 0.2265, 0.5394, 0.1893], ["C", "2i", 0.2543, 0.6626, 0.8245], ["H", "2i", 0.3919, 0.2806, 0.3791], ["H", "2i", 0.4132, 0.0489, 0.6466], ["O", "2i", 0.2483, 0.4671, 0.6088], ["O", "2i", 0.2592, 0.7437, 0.4061], ["S", "2i", -0.013, 0.0343, 0.2866], ["F", "2i", 0.21, 0.3371, 0.9751], ["F", "2i", 0.2687, 0.8648, 0.039], ["F", "2i", 0.4579, 0.6388, 0.1937], ["F", "2i", 0.4872, 0.7613, 0.8311]], "relaxed_in": "r²SCAN+rVV10", "starting_structure": "a measured one from the Crystallography Open Database"}, "ground_state": {"method": "r²SCAN+rVV10", "program": "dft", "energy_above_hull_meV_per_atom": 395, "magnetic_order": "none"}, "notes_on_the_results": {"notes": ["By Löwdin's projections, O1's p orbital along the axis of Vzz holds 1.25 electrons, and the two across it 1.72 each on average; O2's p orbital along the axis of Vzz holds 1.25 electrons, and the two across it 1.71 each on average. These counts move charge from anions to cations, so they compare only between sites with like neighbours, and to about 0.03 electron. In our tests such counts followed large changes of a gradient, but not always those of about 10%.", "Where the asymmetry is near 1, Vzz's sign and axis say little."]}, "run_times": {"this_property": ["r²SCAN+rVV10 single point with electric field gradients (38 atoms, 120 k-points): 21 s on 16 vCPUs (AMD EPYC).", "r²SCAN+rVV10 single point (38 atoms, 120 k-points): 19 s on 16 vCPUs (AMD EPYC).", "Together these used 11 vCPU-minutes."]}}